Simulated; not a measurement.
{"formula": "Ba2BiInSe5", "space_group": "Cmc2_1", "property": "Seebeck coefficient against doping and temperature", "of": {"carriers": "electrons"}, "method": {"name": "Boltzmann equation at a constant relaxation time, on r²SCAN's bands with spin–orbit coupling and without rVV10", "program": "The DFT code and BoltzTraP2 26.3.1", "known_error": "In our only tests with gaps over 1 eV in r²SCAN, on three oxides and TiCoSb, whose gaps reach 2.2 eV, it fell short of all 14 measured coefficients, typically by a third. Our checks add no k-points between the lines that a note describes, so a value can occasionally be off by several times what they show, above all where many bands cross near an edge, as in a supercell."}, "notes": ["Each mass is that of one parabolic band with as many electrons and the same conductivity or Seebeck coefficient.", "While one sign of carrier conducts, the coefficient depends on how the relaxation time changes with energy, and not on its length. The second set of values has scattering in proportion to the density of states, which in doped crystals missed measurements by more, nearly always falling short, and sometimes had the wrong sign.", "The highest power factor is sought among the dopings of 10¹⁷ to 10²¹ per cm³ that give the coefficient the carriers' own sign, and leave the Fermi level within 0.5 eV of the gap.", "Doping only moves the Fermi level in the static crystal's bands, which is crude at 10²¹ per cm³. Phonon drag and polarons are left out, and whether the crystal can be so doped or so heated isn't calculated."], "caution": "Some of these results are doubtful; see the notes after them.", "values": {"net_doping_per_cm3": [1e+18, 1e+19, 1e+20, 1e+21], "seebeck_coefficient_microvolt_per_K": {"300 K": [-431, -252, -122, -21], "600 K": [-567, -371, -191, -44], "900 K": [-622, -426, -234, -67]}, "seebeck_coefficient_with_scattering_by_density_of_states_microvolt_per_K": {"300 K": [-316, -132, -41, -31], "600 K": [-450, -257, -103, -38], "900 K": [-530, -334, -158, -48]}, "seebeck_coefficient_by_axis_microvolt_per_K": {"a": {"300 K": [-451, -272, -132, -25], "600 K": [-582, -386, -202, -47], "900 K": [-634, -437, -244, -68]}, "b": {"300 K": [-378, -197, -82, 4], "600 K": [-512, -318, -150, -31], "900 K": [-580, -384, -199, -70]}, "c": {"300 K": [-397, -216, -90, null], "600 K": [-515, -320, -139, null], "900 K": [-561, -368, -175, -45]}}, "conductivity_over_relaxation_time_1e18_per_ohm_m_s": {"300 K": [0.064, 0.59, 4.5, 27], "600 K": [0.045, 0.44, 4.0, 25], "900 K": [0.037, 0.37, 3.5, 24]}, "conductivity_over_relaxation_time_by_axis_1e18_per_ohm_m_s": {"a": {"300 K": [0.13, 1.2, 11, 74], "600 K": [0.1, 1.0, 9.6, 71], "900 K": [0.091, 0.91, 8.7, 66]}, "b": {"300 K": [0.019, 0.16, 0.77, 2.4], "600 K": [0.0086, 0.082, 0.6, 2.3], "900 K": [0.0057, 0.056, 0.47, 2.4]}, "c": {"300 K": [0.045, 0.4, 2.3, null], "600 K": [0.023, 0.22, 1.6, null], "900 K": [0.014, 0.14, 1.2, 3.5]}}, "undoped_seebeck_coefficient_microvolt_per_K": {"600 K": -313, "900 K": -258}, "undoped_seebeck_coefficient_with_scattering_by_density_of_states_microvolt_per_K": {"600 K": -845, "900 K": -557}, "undoped_seebeck_coefficient_by_axis_microvolt_per_K": {"a": {"600 K": -589, "900 K": -478}, "b": {"600 K": -442, "900 K": -258}, "c": {"600 K": 373, "900 K": 356}}, "undoped_conductivity_over_relaxation_time_1e18_per_ohm_m_s": {"600 K": 1.4e-05, "900 K": 0.0019}, "undoped_conductivity_over_relaxation_time_by_axis_1e18_per_ohm_m_s": {"a": {"600 K": 2.7e-05, "900 K": 0.0039}, "b": {"600 K": 2.4e-06, "900 K": 0.00028}, "c": {"600 K": 1.1e-05, "900 K": 0.0014}}, "undoped_carriers_of_each_sign_per_cm3": {"600 K": 190000000000000.0, "900 K": 3.3e+16}, "fermi_level_above_the_conduction_band_bottom_eV": {"300 K": [-0.05, 0.01, 0.1, 0.32], "600 K": [-0.2, -0.07, 0.06, 0.32], "900 K": [-0.36, -0.18, 0.01, 0.31]}, "conductivity_mass_in_electron_masses": {"300 K": [0.44, 0.47, 0.62, 1.1], "600 K": [0.63, 0.64, 0.71, 1.1], "900 K": [0.76, 0.77, 0.81, 1.2]}, "seebeck_mass_in_electron_masses": {"300 K": [0.61, 0.69, 1.0, 0.71], "600 K": [0.88, 0.89, 0.96, 0.73], "900 K": [0.91, 0.91, 0.92, 0.77]}, "highest_power_factor_over_relaxation_time_1e10_W_per_m_K2_s": {"300 K": 6.8, "600 K": 15, "900 K": 21}, "doping_at_that_power_factor_per_cm3": {"300 K": 9e+19, "600 K": 2e+20, "900 K": 2e+20}, "seebeck_coefficient_at_that_power_factor_microvolt_per_K": {"300 K": -127, "600 K": -158, "900 K": -171}, "gap_of_these_bands_eV": 1.33}, "structure": {"cell": {"a": 4.325, "b": 19.093, "c": 13.23}, "sites": [["Ba", "4a", 0, 0.1134, 0], ["Ba", "4a", 0, 0.129, 0.3735], ["Bi", "4a", 0, 0.2163, 0.6632], ["In", "4a", 0, 0.442, 0.2438], ["Se", "4a", 0, 0.045, 0.6322], ["Se", "4a", 0, 0.2847, 0.0177], ["Se", "4a", 0, 0.3125, 0.32], ["Se", "4a", 0, 0.3585, 0.6843], ["Se", "4a", 0, 0.4957, 0.914]], "relaxed_in": "r²SCAN+rVV10", "starting_structure": "a measured one from the Crystallography Open Database"}, "ground_state": {"method": "r²SCAN+rVV10", "program": "dft", "energy_above_hull_meV_per_atom": 0, "magnetic_order": "none"}, "notes_on_the_results": {"notes": ["The bands have a gap of 1.33 eV, against a gap of 1.43 eV without spin–orbit coupling.", "The sums count the calculated bands' states within 1.2 eV of the band edges, with BoltzTraP2's limit on the Fermi function's argument (fd._FD_XMAX) set to 60. For the second set, our script finds the mean squared velocity at each energy in bins of 0.005 meV, on up to eight randomly shifted k-meshes.", "BoltzTraP2 interpolated the bands from 801 k-points that symmetry leaves distinct, and misses further points near the edges by about 1 meV. The crystal's lattice planes lie up to 13.2 Å apart, so each k-point near a band edge was put on a line of 16 across the zone, at right angles to those planes. As a check, the sums were repeated with lines of half as many, and with a Fourier series that is smoother from one line to the next, each time with other random shifts. That changes the given tables of Seebeck coefficients and conductivities by 5% or less, with a coefficient's size taken as at least 86 μV/K and at most 500. Any that it changes by over 5%, or doesn't give, is null, as is an axis's coefficient wherever its conductivity is. So is any mass or power factor that rests on one, or itself changes by over 10%, or whose best doping isn't settled.", "The undoped values hang on the gap, and the coefficient above all on the assumption that electrons and holes have the same relaxation time. At 600 and 900 K they hold only for a perfect crystal, since a real one's defects can outnumber so few carriers. At 300 K so few carriers cross the gap that they aren't given.", "The values without an axis are for grains of all orientations side by side. It can conduct under 5% as well along b and along c as it does at best, so the coefficient there is of little use, and a few carriers of the other sign can set it.", "The remaining notes are on the crystal's structure and ground state.", "Spin–orbit coupling narrows the gap in r²SCAN+rVV10 little, if at all. In our tests on such compounds of Pb, Bi or Po, that gap was typically 20 to 30% narrower than HSE06's, which may itself be too wide."]}, "run_times": {"this_property": ["r²SCAN single point, 2 runs (18 atoms): 53 s (20 k-points) and 2.5 min (80 k-points) on 4 vCPUs (Intel Xeon).", "r²SCAN single point with band energies (18 atoms, 20 k-points, bands at 48 k-points): 37 s on 16 vCPUs (AMD EPYC).", "r²SCAN single point with band energies, 2 runs (18 atoms, 20 k-points): 70 s (bands at 6 k-points) and 79 s (bands at 10 k-points) on 4 vCPUs (Intel Xeon).", "r²SCAN+SOC single point with band energies, 3 runs (18 atoms, 20 k-points): from 1.9 min (bands at 26 k-points) to 4.5 min (bands at 131 k-points) on 16 vCPUs, summing to 8.4 min.", "r²SCAN+SOC single point with band energies, 4 runs (18 atoms, 20 k-points): from 4.0 min to 18 min (both of those: bands at 146 k-points) on 16 vCPUs (Intel Xeon), summing to 42 min.", "BoltzTraP2, band interpolation and Boltzmann transport, 3 runs (18 atoms, 36 bands): from 22 s (420 irreducible k-points) to 34 s (801 irreducible k-points) on 4 vCPUs (AMD EPYC), summing to 83 s.", "Together these used 14 vCPU-hours."]}}